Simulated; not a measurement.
{"formula": "ScSI", "space_group": "Pmmn", "property": "relaxed structure and ground state", "method": {"name": "AM05", "program": "VASP 6.6.1", "in_general": "The crystal is relaxed with density functional theory in VASP, a plane-wave PAW code, using AM05, a GGA functional, with spin. DFT starts from a learned potential's guess (PET-MAD or PET-OMat) where that lies near the starting structure, and from the starting structure too where the guess goes far. A few collinear magnetic orders are tried wherever a moment survives, and the relaxation keeps the starting symmetry unless such an order lowers it. All this is at 0 K, for perfectly ordered crystals, without zero-point energy, spin–orbit coupling, a Hubbard U or long-range dispersion forces. VASP gives the energies, forces and stresses, and our own optimiser moves the atoms and the cell, with the stress corrected for the finite cutoff.", "caveats": ["Spin–orbit coupling, which is left out, may narrow this gap. In our tests on 207 iodides, pooled over methods from PBE and r²SCAN to hybrids and G₀W₀, it took 0.2 eV off the gap in the median, and up to 0.5."]}, "caution": "Some of these results are doubtful; see the notes after them.", "values": {"volume_Å3_per_atom": 44.77, "density_g_per_cm3": 2.52, "band_gap_eV": 1.72, "least_direct_gap_eV": 1.72, "magnetic_order": "none"}, "structure": {"origin_choice": 2, "cell": {"a": 3.874, "b": 5.056, "c": 13.716}, "sites": [["Sc", "2a", 0.25, 0.25, 0.0722], ["S", "2b", 0.25, 0.75, 0.0495], ["I", "2b", 0.25, 0.75, 0.7736]], "relaxed_in": "AM05", "starting_structure": "a calculated one, made by putting other elements into a structure from the Materials Project or the Crystallography Open Database and relaxing it with the learned potential PET-OMat", "before_relaxation": {"space_group": "Pmmn", "origin_choice": 2, "cell": {"a": 3.927, "b": 5.105, "c": 10.147}, "sites": [["Sc", "2a", 0.25, 0.25, 0.0992], ["S", "2b", 0.25, 0.75, 0.0671], ["I", "2b", 0.25, 0.75, 0.6909]]}}, "notes_on_the_results": {"notes": ["Relaxed ScSI: space group Pmmn, 6 atoms in the primitive cell, 44.77 Å³ per atom, 2.52 g/cm³", "Neighbours: Sc has 4 S (2 at 2.55 and 2 at 2.56 Å) and 2 I at 2.87 Å [ScS₄I₂ octahedron, angles 85 to 98°]. S has 4 Sc (2 at 2.55 and 2 at 2.56 Å). I has 2 Sc at 2.87 Å (85° apart). The shortest Sc–Sc distance is 3.75 Å.", "The strongest bonds, judged by their lengths, form layers.", "DFT ends in this structure from the starting structure.", "Elemental S couldn't be calculated in AM05, so there is no formation energy.", "Magnetism: no moments survive from a start with parallel spins.", "Band gap (AM05): 1.72 eV, direct, at Γ. Spin–orbit coupling, which is left out, may narrow this gap. In our tests on 207 iodides, pooled over methods from PBE and r²SCAN to hybrids and G₀W₀, it took 0.2 eV off the gap in the median, and up to 0.5."], "on_the_method": {"caveats": ["Its layers, chains or molecules are all but unbound in this functional, so its volume probably depends on where the relaxation stopped."]}}, "run_times": {"this_calculation": ["VASP, AM05 single point, 2 runs (6 atoms, 24 k-points, spin-polarised, light settings): 36 to 59 s each on 16 vCPUs (AMD EPYC).", "The learned potential PET-OMat, finite-difference Hessian to precondition DFT's relaxation, 8 runs (6 atoms): 7 to 12 s each on 4 vCPUs (AMD EPYC), summing to 75 s.", "VASP, AM05 relaxation, 7 runs (6 atoms): from 3.2 min (18 k-points, 10 steps) to 28 min (80 k-points, 4 steps) on 16 vCPUs, summing to 80 min.", "VASP, AM05 relaxation, with its SCF unconverged, 2 runs (6 atoms, 18 k-points): 7.8 to 8.8 min each on 16 vCPUs.", "VASP, check of an input that wasn't run, unfinished: 1 s on 16 vCPUs (Intel Xeon).", "VASP, AM05 single point with band energies (6 atoms, 40 k-points, bands at 134 k-points): 5.3 min on 16 vCPUs (AMD EPYC).", "Together these used 28 vCPU-hours."]}}